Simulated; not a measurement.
{"formula": "Na2FeCl4", "space_group": "Pbam", "property": "relaxed structure and formation energy", "method": {"name": "r²SCAN+U (U = 2.5 eV on Fe)", "program": "dft", "known_error": "On oxides and halides with a U in our tests, it missed measured formation enthalpies by 0.03 eV per atom and volumes by 1% on average. Its competing phases and elements may have used any of our builds. Put on one zero, their energies agreed within 0.13 meV per atom in nine of ten, but about one magnetic run in fifty ended in another state."}, "notes": ["A learned potential took the relaxation's first steps, and DFT finished it. No distortion of lower symmetry was looked for, except any that an order of spins or orbitals brings, so the crystal may be unstable against one.", "The hull is built from a list of measured and predicted phases of these elements, in the same method. Most of those were relaxed by a learned potential and then loosely by DFT, which in a few left the potential's cell as it was.", "The energies of the metals with a U, and of O₂, F₂ and Cl₂, each have a shift that is fitted to measured formation enthalpies.", "A label such as Cl1 counts that element's sites, in the structure's order.", "The formation energy is relative to bcc Na, Fe's fitted energy and Cl₂'s fitted energy.", "The relaxed crystal is itself among the listed phases, one from the Materials Project.", "In our tests on five chlorides and bromides, the gap in r²SCAN with a U was up to 1.5 eV too narrow.", "r²SCAN+U can choose the wrong magnetic order, or give one to a crystal that really has none."], "caution": "Some of these results are doubtful; see the notes after them.", "values": {"formation_energy_eV_per_atom": -1.708, "energy_above_hull_meV_per_atom": 4, "band_gap_eV": 3.51, "gap_is_direct": true, "least_direct_gap_eV": 3.51, "density_g_per_cm3": 2.63, "volume_Å3_per_atom": 22.01, "magnetic_order": "antiferromagnetic", "kind_of_order_is_decided_in_this_method": true, "net_moment_μB_per_formula_unit": 0.0, "dimensions_of_bonding": 3, "is_polar": false, "nearest_neighbours_Å": {"Fe–Cl": 2.43, "Na–Cl": 2.79}, "neighbours": {"Na": "7 Cl (6 at 2.79 to 2.90 and 1 at 3.39 Å)", "Fe": "6 Cl (2 at 2.43 and 4 at 2.56 Å) [FeCl₆ octahedron, angles 83 to 97°]", "Cl1": "2 Fe at 2.56 Å (97° apart) and 3 Na (1 at 2.86, 1 at 2.90 and 1 at 3.39 Å)", "Cl2": "1 Fe at 2.43 Å and 4 Na (2 at 2.79 and 2 at 2.80 Å)"}, "shortest_distances_of_other_pairs_Å": {"Na–Na": 3.82, "Fe–Fe": 3.83}, "lowest_mixture_of_other_formulas": [{"formula": "Na6FeCl8", "space_group": "Fm-3m", "share_of_atoms": 0.714, "formation_energy_eV_per_atom": -1.914, "structure_is_from": "the Materials Project"}, {"formula": "FeCl2", "space_group": "C2/m", "share_of_atoms": 0.286, "formation_energy_eV_per_atom": -1.209, "structure_is_from": "the Materials Project"}], "energy_above_that_mixture_meV_per_atom": 4}, "structure": {"cell": {"a": 6.878, "b": 11.706, "c": 3.827}, "sites": [["Na", "4g", 0.0847, 0.3215, 0], ["Fe", "2b", 0, 0, 0.5], ["Cl", "4g", 0.2357, 0.0459, 0], ["Cl", "4h", 0.1209, 0.805, 0.5]], "relaxed_in": "r²SCAN+U (U = 2.5 eV on Fe)", "before_relaxation": {"source": "a calculated one from the Materials Project", "space_group": "Pbam", "cell": {"a": 6.904, "b": 11.887, "c": 3.872}, "sites": [["Na", "4g", 0.0739, 0.3189, 0], ["Fe", "2b", 0, 0, 0.5], ["Cl", "4g", 0.2268, 0.0497, 0], ["Cl", "4h", 0.1316, 0.8097, 0.5]]}}, "notes_on_the_results": {"notes": ["Through its 7 Cl, Na shares faces with 2 Na, edges with 3 Na and 4 Fe, and corners with 6 Na and 2 Fe. Through its 6 Cl, Fe shares edges with 8 Na and 2 Fe, and corners with 4 Na.", "Another structure of this formula, one built by analogy with a form of Na₂CoCl₄, in space group Pnma, lies 18 meV per atom above the crystal.", "Occupations of the d shells' natural orbitals, out of 1 for each spin, with U = 2.5 eV on Fe: Fe, majority 1.00 × 5 and minority 0.99, 0.14, 0.08, 0.03 × 2.", "The electrons with a U may settle in several states, and this is the lowest that a search found in this cell.", "The band gap is direct, at a point near k = (0.5, 0.5, 0.3). The conduction bands are as low at the zone-boundary point k = (0.5, 0, 0.5), to within 0.01 eV. Here k is in the reciprocal axes of the conventional cell."]}, "run_times": {"relaxation_and_ground_state": ["r²SCAN+U single point, 19 runs: from 11 s (14 atoms, 24 k-points, light settings) to 68 s (28 atoms, 15 k-points, spin-polarised, light settings) on 4 vCPUs, summing to 9.9 min.", "r²SCAN+U single point, 3 runs (spin-polarised): from 15 s (56 atoms, 2×2×2 k-mesh, light settings) to 29 s (14 atoms, 120 k-points) on 16 vCPUs, summing to 65 s.", "r²SCAN+U search for the lowest filling of the orbitals, 2 runs (14 atoms, spin-polarised, light settings): 19 s (18 k-points) and 5.0 min (8 k-points) on 4 vCPUs (Intel Xeon).", "r²SCAN+U relaxation (14 atoms, 30 k-points, spin-polarised, 5 steps): 22 s on 16 vCPUs (Intel Xeon).", "r²SCAN+U single point with band energies, 2 runs (14 atoms, 120 k-points, spin-polarised): 20 s (bands at 26 k-points) and 45 s (bands at 87 k-points) on 16 vCPUs (Intel Xeon).", "Together these used 1.7 vCPU-hours."]}}